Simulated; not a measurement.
{"formula": "MgCd2ZnSe4", "space_group": "I-4", "property": "point defect", "of": {"defect": "interstitial H"}, "method": {"name": "HSE06 supercell at one k-point, with the atoms held where r²SCAN+rVV10 left them after a search in PBEsol, and corrected for its size", "program": "VASP 6.6.1, with our DFT code for the band gap and the permittivities, and pydefect 0.10.1 for the correction", "known_error": "Hydrogen's levels were 0.09 eV from measured ones on average in eight semiconductors."}, "notes": ["Charges from +1 to −1 were calculated, in a supercell of 48 atoms whose images lie 11.1 Å apart. There, at one mean-value k-point, away from Γ, VASP relaxed ten defect structures with PBEsol, and then, with r²SCAN+rVV10, the best at each charge that the defect held. A relaxation stops, often at its first step in the second functional, once it is predicted to gain under 4 meV more in the first or 8 meV in the second, and that gain is counted. One that runs out of steps may have up to 50 meV left. The size correction (after Kumagai and Oba) uses a static permittivity of 8.8.", "Only its likeliest places were calculated, so a lower one may have been missed. Only the nearest neighbours are listed, so longer bonds may be left out.", "The remaining notes are on the crystal's structure and ground state.", "The gap in r²SCAN+rVV10 is typically 20 to 30% too narrow, by our tests."], "values": {"host_band_gap_eV": 2.23, "stable_charges": [1, -1], "transition_levels": [{"charges": "+1/-1", "above_valence_band_eV": 1.81, "below_conduction_band_eV": 0.42}]}, "structure": {"cell": {"a": 5.946, "c": 11.843}, "sites": [["Mg", "2a", 0, 0, 0], ["Cd", "2b", 0, 0, 0.5], ["Cd", "2c", 0, 0.5, 0.25], ["Zn", "2d", 0, 0.5, 0.75], ["Se", "8g", 0.2299, 0.2579, 0.8716]], "relaxed_in": "r²SCAN+rVV10", "starting_structure": "a calculated one from the Open Quantum Materials Database"}, "ground_state": {"method": "r²SCAN+rVV10", "program": "our DFT code", "energy_above_hull_meV_per_atom": 12, "magnetic_order": "none"}, "notes_on_the_results": {"notes": ["VASP then ran HSE06 on four of the defect's structures and on the perfect cell, with the atoms held. Those are the states that were stable in r²SCAN or might become so, and the hybrid hasn't tested any other charge. The valence-band top is the perfect cell's highest level, moved by r²SCAN's step from its k-point to the true top, and the gap of 2.2 eV is HSE06's by our DFT code.", "As the Fermi level rises through the gap, the defect's charge goes from +1 to −1. (+1/−1) lies 1.81 eV above the valence-band top and 0.42 eV below the conduction-band bottom. It takes more than one electron at once (negative U), and there the charge 0 lies 0.39 eV higher by a hydrogen-like estimate.", "Counting from the valence-band top, the study from r²SCAN+rVV10's energies, in the same gap, has (+1/−1) at 1.65 eV.", "At a charge of +1, it has 1 Se at 1.48 Å, and one Zn atom has moved 0.7 Å away from it. At a charge of −1, it has 1 Zn at 1.67 Å and 1 Mg at 2.04 Å, and one Zn atom has moved 1.0 Å towards it."]}, "run_times": {"this_property": ["Our DFT code, r²SCAN single point, 2 runs (8 atoms): 6 s (4×4×4 k-mesh) and 14 s (200 k-points) on 4 vCPUs.", "Our DFT code, r²SCAN single point with band energies, 3 runs (8 atoms): from 11 s (4×4×4 k-mesh, bands at 62 k-points) to 14 s (5×5×5 k-mesh, bands at 4 k-points) on 4 vCPUs, summing to 39 s.", "Our DFT code, HSE06 single point (8 atoms, 4×4×4 k-mesh): 39 s on 16 vCPUs (AMD EPYC).", "Our DFT code, r²SCAN DFPT Γ-point phonons, permittivity and Born charges with their ground state (8 atoms, 75 k-points, further k-points of its own for the field's response): 43 s on 16 vCPUs (AMD EPYC).", "pydefect, finite-size charge corrections, 16 runs: 2 s each on 4 vCPUs, summing to 32 s.", "Its runs, timed or not, include those on the perfect crystal, and the semilocal search for the defect's structures."]}}